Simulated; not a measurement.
{"formula": "GaS", "space_group": "P6_3/mmc", "property": "relaxed structure and ground state", "method": {"name": "MS2", "program": "VASP 6.6.1", "in_general": "The crystal is relaxed with density functional theory in VASP, a plane-wave PAW code, using MS2, a meta-GGA functional, with spin. DFT starts from a learned potential's guess (PET-MAD or PET-OMat) where that lies near the starting structure, and from the starting structure too where the guess goes far. A few collinear magnetic orders are tried wherever a moment survives, and the relaxation keeps the starting symmetry unless such an order lowers it. All this is at 0 K, for perfectly ordered crystals, without zero-point energy, spin–orbit coupling, a Hubbard U or long-range dispersion forces. VASP gives the energies, forces and stresses, and our own optimiser moves the atoms and the cell, with the stress corrected for the finite cutoff. In our tests, runs on one structure settled in states up to 0.17 eV per atom apart, and volumes were up to 8% too small."}, "structure": {"cell": {"a": 3.581, "c": 16.712}, "sites": [["Ga", "4f", "1/3", "2/3", 0.1768], ["S", "4f", "1/3", "2/3", 0.6122]], "relaxed_in": "MS2", "starting_structure": "a measured one from the Crystallography Open Database", "before_relaxation": {"space_group": "P6_3/mmc", "cell": {"a": 3.585, "c": 15.5}, "sites": [["Ga", "4f", "1/3", "2/3", 0.17], ["S", "4f", "1/3", "2/3", 0.6]]}}, "values": {"volume_Å3_per_atom": 23.2, "density_g_per_cm3": 3.64, "formation_energy_eV_per_atom": -0.683, "band_gap_eV": 2.29, "least_direct_gap_eV": 2.59, "magnetic_order": "none"}, "measured": ["Measured at an unlisted temperature: a = 3.585 Å and c = 15.500 Å (Wyckoff, Crystal Structures, volume 1, 1963; COD 9008966). The relaxed volume is 7.6% larger. In the measured cell, the relaxed fractional coordinates put every atom within 0.19 Å of its measured place."], "notes_on_the_results": {"notes": ["Relaxed GaS: space group P6_3/mmc, 8 atoms in the primitive cell, 23.20 Å³ per atom, 3.64 g/cm³", "Neighbours: Ga has 3 S at 2.33 Å and 1 Ga at 2.45 Å [GaS₃, with angles of 100°]. S has 3 Ga at 2.33 Å.", "The strongest bonds, judged by their lengths, form layers, and the shortest contact between those is S–S at 4.28 Å.", "Formation energy: −0.683 eV per atom, from α-Ga (space group Cmce) and orthorhombic S₈ (space group Fddd).", "Magnetism: no moments survive from a start with parallel spins.", "Band gap (MS2): 2.29 eV, indirect, from a point near k = (0.06, 0, 0) to M. The least direct gap is 2.59 eV, at Γ. Here k is in the reciprocal axes of the conventional cell."]}, "run_times": {"this_calculation": ["VASP, MS2 single point (8 atoms, 50 k-points, spin-polarised, light settings): 3.4 min on 4 vCPUs (AMD EPYC).", "The learned potential PET-OMat, finite-difference Hessian to precondition DFT's relaxation, 3 runs (8 atoms): 9 s each on 4 vCPUs, summing to 27 s.", "VASP, MS2 relaxation, 3 runs (8 atoms): from 5.9 min (50 k-points, 5 steps) to 22 min (162 k-points, 11 steps) on 16 vCPUs (AMD EPYC), summing to 36 min.", "VASP, MS2 single point with band energies (8 atoms, 98 k-points, bands at 71 k-points): 4.2 min on 16 vCPUs (AMD EPYC).", "Together these used 11 vCPU-hours."]}}